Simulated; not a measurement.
{"formula": "Ce3Cu4Ge4", "space_group": "Immm", "property": "magnetic moments under pressure", "method": {"name": "r²SCAN, from cells of slightly less and more volume with the shape and atoms relaxed, at 0 K", "program": "dft", "known_error": "In our tests of r²SCAN on three strongly magnetic metals, the net moment's fall with pressure was within 12% of the measured one in two of them, but three times too small in YFe₂, and in 29 crystals whose d ln m/d ln V was 1 or more, another meta-GGA found no magnetic order in half, and typically differed by a factor of two in the rest."}, "notes": ["The remaining notes are on the crystal's structure and ground state.", "r²SCAN leaves the 4f electron of trivalent Ce at the Fermi level, which can make an insulator a metal. A partly filled 4f shell has several states in r²SCAN, and a calculation can end in one that is up to 0.1 eV per atom above the lowest.", "r²SCAN can give a metal moments that are too large, or that the real one lacks, and can choose the wrong order."], "caution": "Some of these results are doubtful; see the notes after them.", "values": {"log_moment_slope_with_log_volume": null, "hydrostatic_bulk_modulus_GPa": null}, "structure": {"cell": {"a": 4.357, "b": 6.686, "c": 14.253}, "sites": [["Ce", "2a", 0, 0, 0], ["Ce", "4j", 0.5, 0, 0.3651], ["Cu", "8l", 0, 0.3155, 0.3354], ["Ge", "4h", 0, 0.1869, 0.5], ["Ge", "4i", 0, 0, 0.2162]], "relaxed_in": "r²SCAN", "starting_structure": "a calculated one from the Materials Project"}, "ground_state": {"method": "r²SCAN", "program": "dft", "energy_above_hull_meV_per_atom": 24, "magnetic_order": "antiferromagnetic", "kind_of_order_is_decided_in_this_method": false}, "notes_on_the_results": {"notes": ["Under pressure the energy jumps in a strained cell, as it does where the electrons end in another state, so no slope is given.", "Its elastic constants didn't settle whether the structure is mechanically stable, and these results are for it with its symmetry kept.", "The remaining notes are on the crystal's structure and ground state.", "Another structure of this formula, one from OQMD in space group Immm too but with its atoms arranged differently, lies 22 meV per atom below the crystal.", "The magnetic order is undecided, since the states that were compared may fill their orbitals differently."]}, "run_times": {"this_property": ["r²SCAN relaxation in a fixed cell, with its SCF unconverged (22 atoms, 240 k-points, spin-polarised): 73 s on one H100 GPU.", "r²SCAN relaxation in a fixed cell, with its SCF unconverged, 3 runs (22 atoms, 240 k-points, spin-polarised): 4.0 to 6.4 min each on 16 vCPUs (AMD EPYC), summing to 15 min.", "r²SCAN relaxation in a fixed cell (22 atoms, 240 k-points, spin-polarised, 3 steps): 13 min on one H100 GPU.", "r²SCAN relaxation in a fixed cell, 3 runs (22 atoms, 240 k-points, spin-polarised): from 17 min (4 steps) to 64 min (6 steps) on 32 vCPUs (AMD EPYC), summing to 1.8 h.", "Together these used 63 vCPU-hours and 14 min of an H100."]}}